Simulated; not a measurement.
{"material": "amorphous SiO₂/largely crystalline HfO₂ with an oxide layer of 75% Rb and 25% Nb", "family": "dipole layers between amorphous silica and largely crystalline hafnia", "design": {"dopant": "Nb", "codopant": "Rb", "share": 75}, "added_cations_1e14_per_cm2": {"Nb": 1.81, "Rb": 5.44}, "method": "Learned potentials made this structure. NEP89 quenched the two films, and PET-MAD relaxed them, and then, with every mass set to 25 u, melted the middle of the stack at 5000 K, held it at 3200 K for 4.5 ps, cooled it to 1400 K in 9 ps and then to 100 K, and relaxed it. r²SCAN at 500 eV (PAW, Γ point, dipole correction) then relaxed it for up to 12 steps, towards 0.12 eV/Å. Atoms tagged 0 stayed where the potentials put them, and those tagged 2 moved as one body. The undoped stacks' and crystalline oxides' values were calculated beforehand in the DFT code, with the same PAW files. A threshold shift is the vacuum step of a blank, which is the same stack with a layer of HfO₂, less this stack's.", "check_against_measurements": "This method missed its check: for six elements, differences between mean shifts were 0.32 V off, where 0.25 was allowed and predicting no change gives 0.44. That supports a large change's direction, and not its size. The other quantities are unchecked. No measured shift was compared for Nb. No measured shift was compared for Rb.", "limits": "There is no silicon channel, gate metal or fixed charge, and the layer was put at the interface by hand. The potentials have no explicit long-range electrostatics. PET-MAD's energies favour large dipoles more than r²SCAN's do, so it probably exaggerates differences between layers. The slab's free faces can set its gap. The melt's height is fixed by an assumed volume for each oxide, which the added thickness mostly repeats.", "note": "This is one small glass. Its step scatters from glass to glass by 0.6 to 1.2 V, depending on the layer, so only the mean of many is a prediction. A state's shares are as the DFT code divides it among the atoms, and another division would give other shares.", "zero_of_the_shifts": "The blank only adds HfO₂ to HfO₂, which should shift nothing, yet its vacuum step lies 0.26 ± 0.05 V from that of the stack with no layer, for an unknown cause. So the zero of these shifts is unsure by about that much, and those from the blank were mostly more negative than the measured ones.", "threshold_shift_of_all_cells_V": {"mean": -1.664, "standard_error": 0.115, "cells": 126, "mean_from_the_stack_with_no_layer": -1.396}, "r2SCAN": {"vacuum_step_hafnia_less_silica_eV": 2.567, "slab_gap_eV": 1.528, "highest_filled_state_shares": {"O": 0.95, "Si": 0.0, "Hf": 0.05, "Nb": 0.01, "Rb": 0.0}, "lowest_empty_state_shares": {"O": 0.71, "Si": 0.28, "Hf": 0.0, "Nb": 0.0, "Rb": 0.01}, "threshold_shift_V": -3.621, "largest_force_left_eV_per_angstrom": 0.11, "dopants": {"Nb": {"effective_coordination_number": 5.09, "oxygen_bond_angstrom": 1.954, "share_of_its_oxygens_on_Si": 0.0, "share_of_its_oxygens_on_Hf": 0.8}, "Rb": {"effective_coordination_number": 4.36, "oxygen_bond_angstrom": 2.801, "share_of_its_oxygens_on_Si": 0.05, "share_of_its_oxygens_on_Hf": 0.84}}, "Si_O_Si_bridges": 48, "oxygens_on_one_Si": 0, "O_O_bonds": 0}, "structure_from_the_learned_potentials": {"cell_angstrom": [10.5, 10.5, 30.0], "elements": "O Si O O O Si Si Si Si O O Si O O Si O O Si O O O Si O O O O O Si Si Si O O O O O Si O Si O Si O O O Si Si O O O Si Si O O Si O Si O O O O O O Si O O Si O O O O O O Si Hf O O Hf O Hf O Hf O O Hf O Hf O O O O O Hf Hf Hf O O Hf O O O Hf O Hf O Hf O O O O Hf Hf Hf Hf O Hf O O O Hf O O O O O Hf O Hf O O O O Hf O O O O Hf O O O O O Hf O O O Nb Rb O O O Rb Rb Rb O Nb O Rb O Rb O", "tags": "0001011010000111101011011110001101000101110000011001111010000110010101112222112111222211111122212211222211112211122221122121221111122111212222111111111111111111", "positions_angstrom": [[9.705, 2.914, 5.438], [5.353, 4.503, 6.849], [2.316, 9.972, 5.963], [6.145, 3.703, 10.755], [0.91, 6.389, 7.779], [9.237, 6.238, 11.974], [5.319, 10.423, 11.787], [0.956, 6.766, 6.18], [1.627, 7.028, 11.788], [6.154, 0.969, 8.045], [7.594, 1.298, 5.876], [10.492, 2.656, 8.589], [0.578, 3.699, 7.493], [7.703, 8.614, 10.461], [4.95, 2.654, 11.049], [1.506, 7.229, 10.192], [2.209, 10.048, 10.288], [9.18, 1.547, 6.215], [5.371, 10.064, 10.215], [6.654, 5.392, 6.47], [9.134, 4.616, 12.214], [2.304, 9.868, 11.888], [1.204, 1.643, 8.967], [3.798, 10.291, 12.341], [5.708, 4.311, 17.172], [5.617, 1.517, 12.022], [0.056, 3.471, 16.092], [7.882, 5.614, 7.475], [3.874, 9.891, 6.5], [2.011, 6.292, 8.965], [0.196, 6.705, 12.474], [6.429, 6.275, 10.136], [5.508, 2.968, 6.332], [3.683, 3.454, 11.647], [10.183, 0.298, 5.865], [0.75, 9.684, 6.428], [4.953, 0.424, 5.797], [7.756, 7.166, 9.737], [9.308, 1.839, 7.814], [2.425, 4.385, 11.26], [10.163, 0.067, 10.335], [1.098, 3.672, 11.859], [0.666, 5.363, 5.356], [6.073, 1.426, 6.479], [3.725, 6.947, 6.662], [9.153, 5.271, 6.631], [5.13, 4.514, 8.47], [2.254, 4.822, 9.696], [10.028, 3.397, 11.543], [10.303, 4.247, 6.172], [4.221, 5.457, 6.205], [9.892, 3.329, 9.938], [0.985, 0.088, 9.364], [8.962, 9.877, 12.527], [6.316, 4.749, 9.548], [3.804, 10.355, 8.064], [9.6, 1.956, 12.19], [2.442, 7.147, 5.726], [4.506, 8.368, 6.425], [0.769, 9.697, 8.062], [0.193, 8.203, 5.963], [7.81, 8.815, 12.076], [8.156, 7.296, 12.684], [7.91, 7.113, 8.126], [4.909, 0.551, 9.014], [2.206, 8.36, 12.434], [7.689, 4.542, 8.696], [4.372, 1.9, 9.739], [3.37, 6.848, 8.258], [6.383, 9.461, 12.569], [9.077, 6.458, 10.384], [10.066, 0.412, 11.915], [0.874, 6.59, 24.205], [0.865, 2.588, 22.637], [0.874, 5.113, 22.821], [4.372, 1.336, 24.217], [6.031, 8.814, 21.004], [3.058, 7.698, 17.158], [2.623, 5.439, 24.637], [0.862, 2.486, 20.456], [5.862, 1.615, 16.245], [7.526, 3.62, 18.913], [6.121, 3.999, 23.111], [6.124, 0.188, 24.644], [0.87, 1.333, 24.217], [7.87, 10.366, 22.823], [2.728, 9.807, 17.183], [1.0, 0.869, 18.451], [2.464, 6.486, 20.522], [4.412, 7.593, 15.88], [1.307, 2.359, 16.906], [4.529, 2.151, 20.555], [7.872, 6.589, 24.208], [4.368, 7.837, 22.63], [0.872, 10.368, 22.816], [9.62, 10.055, 19.154], [2.62, 2.63, 24.592], [7.867, 2.589, 22.631], [1.366, 7.996, 15.92], [0.794, 7.663, 20.575], [6.124, 7.879, 24.585], [7.871, 1.338, 24.216], [4.373, 10.364, 22.828], [2.622, 3.997, 23.116], [2.126, 5.952, 17.685], [2.64, 9.046, 20.97], [2.48, 3.794, 21.016], [4.003, 8.623, 18.863], [6.121, 9.251, 23.113], [9.621, 9.254, 23.101], [7.798, 7.555, 20.454], [0.78, 9.715, 16.626], [2.609, 1.246, 20.632], [4.372, 6.584, 24.212], [2.615, 7.882, 24.582], [9.614, 2.633, 24.593], [7.867, 7.839, 22.622], [2.782, 4.953, 19.264], [4.502, 6.104, 18.951], [9.623, 5.444, 24.635], [4.371, 5.113, 22.822], [6.286, 1.272, 20.448], [9.622, 7.884, 24.572], [4.45, 7.595, 20.535], [4.368, 2.585, 22.632], [2.62, 9.25, 23.107], [9.461, 1.321, 20.058], [0.866, 8.838, 18.852], [9.381, 10.06, 17.138], [1.307, 3.493, 18.753], [7.867, 2.526, 20.528], [9.623, 0.189, 24.633], [6.122, 5.438, 24.636], [9.696, 3.635, 21.019], [7.995, 8.985, 19.144], [2.726, 10.255, 19.205], [2.617, 0.187, 24.636], [1.034, 0.838, 15.572], [7.871, 5.116, 22.82], [0.874, 7.838, 22.619], [6.119, 2.63, 24.586], [9.62, 4.001, 23.116], [6.1, 3.785, 21.002], [9.653, 6.631, 20.326], [2.608, 5.774, 12.103], [6.185, 5.017, 19.249], [9.738, 5.296, 17.909], [6.149, 6.302, 20.798], [1.065, 0.202, 12.538], [4.232, 1.162, 18.607], [3.879, 0.13, 15.003], [1.885, 5.32, 14.964], [6.642, 6.316, 15.699], [9.794, 9.126, 21.024], [4.82, 2.67, 17.263], [7.333, 6.341, 18.642], [8.537, 1.776, 15.381], [3.188, 2.892, 16.332], [6.158, 9.676, 17.51], [4.406, 3.598, 19.145]]}, "structure_after_r2SCAN": {"cell_angstrom": [10.5, 10.5, 30.0], "elements": "O Si O O O Si Si Si Si O O Si O O Si O O Si O O O Si O O O O O Si Si Si O O O O O Si O Si O Si O O O Si Si O O O Si Si O O Si O Si O O O O O O Si O O Si O O O O O O Si Hf O O Hf O Hf O Hf O O Hf O Hf O O O O O Hf Hf Hf O O Hf O O O Hf O Hf O Hf O O O O Hf Hf Hf Hf O Hf O O O Hf O O O O O Hf O Hf O O O O Hf O O O O Hf O O O O O Hf O O O Nb Rb O O O Rb Rb Rb O Nb O Rb O Rb O", "tags": "0001011010000111101011011110001101000101110000011001111010000110010101112222112111222211111122212211222211112211122221122121221111122111212222111111111111111111", "positions_angstrom": [[9.705, 2.914, 5.438], [5.353, 4.503, 6.849], [2.316, 9.972, 5.963], [6.141, 3.703, 10.749], [0.91, 6.389, 7.779], [9.221, 6.256, 11.969], [5.267, 10.436, 11.839], [0.956, 6.766, 6.18], [1.623, 7.034, 11.797], [6.154, 0.969, 8.045], [7.594, 1.298, 5.876], [10.492, 2.656, 8.589], [0.578, 3.699, 7.493], [7.658, 8.632, 10.44], [4.942, 2.656, 11.04], [1.515, 7.235, 10.187], [2.213, 10.091, 10.338], [9.18, 1.547, 6.215], [5.291, 10.077, 10.248], [6.654, 5.392, 6.47], [9.13, 4.632, 12.178], [2.289, 9.91, 11.957], [1.204, 1.643, 8.967], [3.766, 10.344, 12.456], [5.738, 4.439, 17.974], [5.602, 1.526, 12.007], [0.08, 3.725, 16.908], [7.882, 5.614, 7.475], [3.874, 9.891, 6.5], [2.011, 6.292, 8.965], [0.177, 6.738, 12.451], [6.419, 6.28, 10.116], [5.508, 2.968, 6.332], [3.676, 3.46, 11.619], [10.183, 0.298, 5.865], [0.75, 9.684, 6.428], [4.953, 0.424, 5.797], [7.747, 7.182, 9.741], [9.308, 1.839, 7.814], [2.415, 4.394, 11.27], [10.161, 0.062, 10.334], [1.087, 3.654, 11.813], [0.666, 5.363, 5.356], [6.073, 1.426, 6.479], [3.725, 6.947, 6.662], [9.153, 5.271, 6.631], [5.13, 4.514, 8.47], [2.254, 4.829, 9.688], [10.011, 3.405, 11.528], [10.303, 4.247, 6.172], [4.221, 5.457, 6.205], [9.88, 3.349, 9.91], [0.988, 0.086, 9.389], [8.919, 9.881, 12.487], [6.316, 4.75, 9.556], [3.804, 10.355, 8.064], [9.573, 1.965, 12.139], [2.442, 7.147, 5.726], [4.506, 8.368, 6.425], [0.769, 9.697, 8.062], [0.193, 8.203, 5.963], [7.766, 8.818, 12.068], [8.129, 7.305, 12.643], [7.91, 7.113, 8.126], [4.909, 0.551, 9.014], [2.202, 8.375, 12.422], [7.689, 4.542, 8.696], [4.388, 1.923, 9.701], [3.37, 6.848, 8.258], [6.339, 9.449, 12.561], [9.069, 6.474, 10.37], [10.028, 0.418, 11.921], [0.886, 6.788, 25.047], [0.877, 2.786, 23.479], [0.885, 5.311, 23.663], [4.384, 1.534, 25.059], [6.039, 8.999, 21.795], [3.072, 7.913, 17.931], [2.635, 5.637, 25.479], [0.869, 2.721, 21.33], [5.694, 1.751, 16.96], [7.522, 3.764, 19.745], [6.133, 4.197, 23.953], [6.136, 0.386, 25.485], [0.882, 1.531, 25.058], [7.882, 10.564, 23.664], [2.781, 10.008, 17.936], [1.003, 1.0, 19.128], [2.452, 6.67, 21.314], [4.406, 7.798, 16.626], [1.322, 2.579, 17.701], [4.482, 2.359, 21.388], [7.884, 6.787, 25.049], [4.38, 8.035, 23.471], [0.884, 10.566, 23.657], [9.657, 10.219, 19.957], [2.632, 2.828, 25.433], [7.879, 2.787, 23.473], [1.386, 8.227, 16.665], [0.814, 7.884, 21.432], [6.136, 8.077, 25.427], [7.883, 1.536, 25.057], [4.385, 10.562, 23.67], [2.634, 4.195, 23.957], [2.167, 6.141, 18.452], [2.664, 9.238, 21.791], [2.514, 3.978, 21.831], [3.986, 8.801, 19.666], [6.133, 9.449, 23.955], [9.633, 9.452, 23.943], [7.798, 7.723, 21.305], [0.804, 9.966, 17.393], [2.566, 1.424, 21.414], [4.384, 6.782, 25.054], [2.627, 8.08, 25.424], [9.626, 2.831, 25.435], [7.879, 8.037, 23.464], [2.796, 5.163, 20.057], [4.535, 6.288, 19.787], [9.635, 5.642, 25.477], [4.383, 5.311, 23.664], [6.244, 1.479, 21.24], [9.634, 8.082, 25.414], [4.454, 7.799, 21.374], [4.38, 2.783, 23.474], [2.632, 9.448, 23.949], [9.461, 1.528, 20.786], [0.911, 9.026, 19.664], [9.395, 10.235, 17.923], [1.343, 3.653, 19.572], [7.867, 2.675, 21.368], [9.635, 0.387, 25.475], [6.134, 5.636, 25.477], [9.694, 3.818, 21.842], [8.058, 9.11, 19.948], [2.7, 10.43, 19.992], [2.629, 0.385, 25.478], [1.079, 1.073, 16.308], [7.883, 5.314, 23.662], [0.886, 8.036, 23.46], [6.131, 2.828, 25.428], [9.632, 4.199, 23.958], [6.105, 3.974, 21.834], [9.674, 6.846, 21.217], [2.597, 5.78, 12.104], [6.178, 5.168, 20.147], [9.76, 5.454, 18.867], [6.139, 6.475, 21.67], [1.013, 0.208, 12.575], [4.177, 1.403, 19.399], [3.819, 0.144, 15.57], [1.833, 5.588, 15.755], [6.729, 6.658, 16.84], [9.851, 9.378, 21.847], [4.759, 2.856, 18.045], [7.365, 6.479, 19.545], [8.402, 2.114, 16.735], [3.153, 3.192, 17.106], [6.122, 10.029, 18.57], [4.416, 3.802, 19.958]]}, "run_times": ["melt and quench of 2 cells with the learned potential PET-MAD, 64 runs (160 atoms): 2,134 to 6,205 s each on 4 vCPUs (AMD EPYC, Intel Xeon).", "r²SCAN relaxation, 126 runs (160 atoms): 122 to 906 s each on 16 vCPUs (AMD EPYC, Intel Xeon).", "HSE06 single point, 4 runs (160 atoms): 405 to 897 s each on 16 vCPUs (AMD EPYC, Intel Xeon)."]}